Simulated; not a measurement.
{"formula": "Sr2FeOsO6", "space_group": "Fm-3m", "property": "band gap", "method": {"name": "HSE06, without phonons or spin–orbit coupling", "program": "dft", "known_error": "In our tests on 44 magnetic insulators of 3d metals, HSE06 missed the measured gap, mostly an edge of absorption, by 0.7 eV on average, and was usually too wide."}, "notes": ["Whether the gap is direct is judged in the zone of the magnetic cell, which is twice as large as the crystal's primitive cell and folds its bands.", "Spin–orbit coupling, which is left out, may change this gap.", "An atomic sphere holds only a third to three quarters of a 4d or 5d ion's spin.", "The remaining notes are on the crystal's structure and ground state.", "A real form can lie above another if it is made at high pressure or temperature. DFT can also misrank two forms, as r²SCAN puts rutile above anatase, and hcp Co above bcc.", "The magnetic orders were compared without spin–orbit coupling, which is strong on Os, and can change which is lowest.", "r²SCAN+U can choose the wrong magnetic order, or give one to a crystal that really has none."], "caution": "Some of these results are doubtful; see the notes after them.", "values": {"band_gap_eV": 1.79, "gap_type": "indirect", "least_direct_gap_eV": 2.15, "band_gap_with_spin_orbit_eV": null, "sizes_of_the_largest_moments_within_atomic_spheres_μB": {"Fe": 4.01, "Os": 1.34, "O": 0.19}}, "structure": {"cell": {"a": 7.88}, "sites": [["Sr", "8c", 0.25, 0.25, 0.25], ["Fe", "4a", 0, 0, 0], ["Os", "4b", 0.5, 0.5, 0.5], ["O", "24e", 0.2531, 0, 0]], "relaxed_in": "r²SCAN+U (U = 2.5 eV on Fe)", "starting_structure": "a calculated one from the Materials Project"}, "ground_state": {"method": "r²SCAN+U", "program": "dft", "energy_above_hull_meV_per_atom": 8, "band_gap_eV": 0.65, "band_gap_with_spin_orbit_eV": 0.59, "magnetic_order": "antiferromagnetic"}, "notes_on_the_results": {"notes": ["HSE06 can hold up moments and open a false gap in a compound of a 4d or 5d metal that is really a metal, as many ruthenates and molybdates are.", "HSE06 with spin–orbit coupling isn't set up here for magnets. The change that the coupling makes in r²SCAN+U would leave a gap of 1.73 eV, but what it does to this partly filled shell there needn't hold in HSE06.", "The remaining notes are on the crystal's structure and ground state.", "The crystal lies 8 meV per atom above another structure of this formula, one from our own calculations in space group I4/m.", "In its magnetic order, a distortion strains the crystal by up to 0.8%, which is averaged out in the structure that is given."]}, "run_times": {"this_property": ["HSE06 single point with band energies (20 atoms, 32 k-points, bands at 1 k-point, spin-polarised): 29 s on 16 vCPUs (AMD EPYC)."]}}